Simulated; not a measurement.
{"formula": "PrRu3B2", "space_group": "P6/mmm", "property": "optical response and colour of a metal", "method": {"name": "r²SCAN", "program": "our DFT code", "known_error": "In our tests on 21 metals, its reflectance near 633 nm missed the measured one by 4 percentage points in the median, but by 19 to 28 in copper, TiN and AuAl₂, and in an earlier test by 38 in VN."}, "notes": ["The spectrum is that of independent particles, without local fields or spin–orbit coupling. The free electrons' damping isn't calculated, but taken as 0.1 eV. The transitions between bands are smeared by 0.1 eV, and their lifetimes, which would smooth peaks and dips, are left out.", "A reflectance is a flat surface's at normal incidence, and the colour is that of its mirror reflection in daylight. They and ε are means over polarisations. The film is free-standing and has that mean ε, and the sunlight is AM1.5G. The sphere is far smaller than the wavelength, and a value for a range is a mean over photon energy. The dip is the lowest clear local minimum from 390 to 750 nm, and its place is only rough.", "The 4f electrons of Pr are held in the core, so every transition from or to them is missing.", "The lowest plasmon is taken as the first energy at which ε₁ rises through zero with an ε₂ under 2, or under 5 if that zero is sharp. The strongest peak of energy loss can lie far higher. Over 8 eV ε₁ often grazes zero, so the plasmon can be many eV wide, and another zero could have counted. Its energy hasn't been tested against measurement.", "The remaining notes are on the crystal's structure and ground state.", "Pr is calculated as trivalent, with its 4f electrons held in the core, so their moment and levels are left out. Its PAW file is pslibrary's, regenerated with an added f projector that was set by agreement with VASP."], "values": {"unscreened_plasma_energy_of_free_electrons_eV": 4.55, "least_unscreened_plasma_energy_over_polarisations_eV": 4.11, "polarisation_of_plasmon_and_onset": "along c", "lowest_plasmon_eV": 15.13, "interband_onset_eV": null, "reflectance_percent": {"450 nm": 45, "550 nm": 43, "633 nm": 55, "650 nm": 57}, "permittivity_at_633_nm": {"ε1": -0.9, "ε2": 15}, "dip_in_reflectance": {"wavelength_nm": 520, "reflectance_percent": 42}, "interband_ε2": {"0.5 eV": 55, "0.75 eV": 59, "1 eV": 56, "1.25 eV": 37, "1.5 eV": 19, "2 eV": 15, "3 eV": 16, "5 eV": 6.6}, "plasmonic_quality_−ε1/ε2_at_633_nm": 0.06, "colour_CIELAB": {"L*": 73, "a*": 8, "b*": 1, "C*": 8}, "sunlight_absorbed_by_an_opaque_piece_percent": 39, "daylight_through_a_10_nm_film_percent": 32, "width_of_hyperbolic_range_eV": 0.0, "absorption_of_a_small_sphere_in_water_um2_per_um3": {"400 to 700 nm": 15, "700 to 1350 nm": 5.2}, "mean_interband_ε2_from_800_to_2500_nm": 46}, "structure": {"cell": {"a": 5.555, "c": 3.034}, "sites": [["Pr", "1a", 0, 0, 0], ["Ru", "3g", 0.5, 0, 0.5], ["B", "2c", "1/3", "2/3", 0]], "relaxed_in": "r²SCAN", "starting_structure": "a measured one from the Crystallography Open Database"}, "ground_state": {"method": "r²SCAN", "program": "our DFT code", "energy_above_hull_meV_per_atom": 52, "magnetic_order_without_4f_moments": "none"}, "notes_on_the_results": {"notes": ["The free electrons' plasma energy is 4.55 eV (4.1 across c and 5.3 along c). The plasmon is given for light polarised along c, where the crystal conducts best. That polarisation's ε₁ first rises through zero at 1.61 eV, but with an ε₂ of 7.8 that is too damped to count as a plasmon. The lowest zero that is sharp, or has little loss, is the plasmon at 15.13 eV.", "Up to 8 eV, the mean ε₂ of the transitions between bands has a local peak of 17 at 3.5 eV. For light polarised along c, the ε₂ of the transitions between bands is already over 1 at 0.3 eV, the lowest energy that is looked at, so no onset is given. A clear window, in which it stays under 1 just above the plasmon, is looked for only where the plasmon lies under 5 eV.", "At 633 nm, by axis, ε is −5.5 + 10i across c and 8.2 + 24i along c. Depending on the polarisation, it reflects 56% across c and 53% along c, a contrast of 4 points by the unrounded values.", "Between 0.5 and 5 eV, a small sphere of it in water absorbs with its most prominent peak at 4.96 eV, where its cross-section for each volume is 73 μm² per μm³ and ε is −2.1 + 6.3i for the polarisation that absorbs most. The sphere's plasmon needs ε₁ near −3.5 and a small ε₂.", "From 6.02 eV to 7.86 eV, ε₁ is negative for one polarisation and positive for another, and that is the widest of several such stretches. But to count as hyperbolic it has to be larger in size than ε₂ in both, and no such range is 0.05 eV wide. Within that stretch it comes nearest at 7.56 eV, where ε is 1.4 + 7.0i across c and −3.7 + 9.6i along c."]}, "run_times": {"this_property": ["Our DFT code, r²SCAN single point with independent-particle optics (6 atoms, 896 k-points, 46 empty bands): 7.8 min on 4 vCPUs (AMD EPYC)."]}}